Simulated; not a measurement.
{"formula": "CsTiPS5", "space_group": "P-1", "property": "spin–orbit splittings at the band edges", "method": {"name": "r²SCAN with spin–orbit coupling", "program": "dft", "known_error": "In our tests on 11 semiconductors with no atom heavier than tellurium, r²SCAN's split-off energies were typically 5% under the measured ones (in Carrier and Wei, arXiv:cond-mat/0403409), while its gaps are usually too narrow, and its spin splittings have had only one test against measurement (Sakano et al., arXiv:1205.3005)."}, "notes": ["The bands, and so the gap, were made self-consistent with spin–orbit coupling, with no atom moved.", "The crystal has an inversion, which with time reversal keeps every level twofold, so no band's spins are split.", "Coordinates of k are in the reciprocal axes of the conventional cell.", "The remaining notes are on the crystal's structure and ground state.", "The gap in r²SCAN+rVV10 is typically 20 to 30% too narrow, by our tests."], "structure": {"cell": {"a": 6.758, "b": 7.177, "c": 9.089, "alpha": 104.28, "beta": 99.49, "gamma": 92.64}, "sites": [["Cs", "2i", 0.2368, 0.1782, 0.4969], ["Ti", "2i", 0.0003, 0.778, 0.999], ["P", "2i", 0.212, 0.5944, 0.268], ["S", "2i", 0.0917, 0.452, 0.8332], ["S", "2i", 0.1519, 0.9678, 0.8706], ["S", "2i", 0.2611, 0.673, 0.4963], ["S", "2i", 0.321, 0.3382, 0.1718], ["S", "2i", 0.3229, 0.7992, 0.1716]], "relaxed_in": "r²SCAN+rVV10", "starting_structure": "a calculated one from the Open Quantum Materials Database"}, "values": {"r²SCAN_gap_without_the_coupling_eV": 1.39, "r²SCAN_gap_with_the_coupling_eV": 1.39, "valence_top_at": "zone-boundary point k = (0, 0.5, −0.5)", "conduction_bottom_at": "zone-boundary point k = (0, 0, 0.5)", "valence_spin_splitting_meV": 0, "valence_spin_splitting_coefficient_α_eV_Å": 0, "conduction_spin_splitting_meV": 0, "conduction_spin_splitting_coefficient_α_eV_Å": 0}, "ground_state": {"method": "r²SCAN+rVV10", "program": "dft", "energy_above_hull_meV_per_atom": 0, "magnetic_order": "none"}, "notes_on_the_results": {"notes": ["Without the coupling, neither edge is a threefold level that lies clear of the other bands, so no split-off energy is given."]}, "run_times": {"this_property": ["r²SCAN single point (16 atoms, 24 k-points): 21 s on 4 vCPUs (Intel Xeon).", "r²SCAN single point (16 atoms, 96 k-points): 11 s on 16 vCPUs (AMD EPYC).", "r²SCAN single point with band energies, 2 runs (16 atoms, 24 k-points): 5 s (bands at 44 k-points) and 8 s (bands at 93 k-points) on 16 vCPUs (AMD EPYC).", "r²SCAN+SOC single point with band energies (16 atoms, 24 k-points, with a search for the band edges over many further k-points): 11 s on 16 vCPUs (AMD EPYC).", "Together these used 11 vCPU-minutes."]}}